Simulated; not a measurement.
{"material": "amorphous SiO₂/largely crystalline HfO₂ with an oxide layer of 50% Ge and 50% Sr", "family": "dipole layers between amorphous silica and largely crystalline hafnia", "design": {"dopant": "Ge", "codopant": "Sr", "share": 50}, "added_cations_1e14_per_cm2": {"Ge": 3.63, "Sr": 3.63}, "method": "Learned potentials made this structure. NEP89 quenched the two films, and PET-MAD relaxed them, and then, with every mass set to 25 u, melted the middle of the stack at 5000 K, held it at 3200 K for 4.5 ps, cooled it to 1400 K in 9 ps and then to 100 K, and relaxed it. r²SCAN at 500 eV (PAW, Γ point, dipole correction) then relaxed it for up to 12 steps, towards 0.12 eV/Å. Atoms tagged 0 stayed where the potentials put them, and those tagged 2 moved as one body. The undoped stacks' and crystalline oxides' values were calculated beforehand in the DFT code, with the same PAW files. A threshold shift is the vacuum step of a blank, which is the same stack with a layer of HfO₂, less this stack's.", "check_against_measurements": "This method missed its check: for six elements, differences between mean shifts were 0.32 V off, where 0.25 was allowed and predicting no change gives 0.44. That supports a large change's direction, and not its size. The other quantities are unchecked. No measured shift was compared for Ge. Measured with Sr alone, in other stacks: the most negative of five caps of unknown dose (Kirsch et al., Applied Physics Letters, 2008), whose shifts were 0.25 to 0.6 V in size (Sivasubramani et al., VLSI Symposium 2007).", "limits": "There is no silicon channel, gate metal or fixed charge, and the layer was put at the interface by hand. The potentials have no explicit long-range electrostatics. PET-MAD's energies favour large dipoles more than r²SCAN's do, so it probably exaggerates differences between layers. The slab's free faces can set its gap. The melt's height is fixed by an assumed volume for each oxide, which the added thickness mostly repeats.", "note": "This is one small glass. Its step scatters from glass to glass by 0.6 to 1.2 V, depending on the layer, so only the mean of many is a prediction. A state's shares are as the DFT code divides it among the atoms, and another division would give other shares.", "zero_of_the_shifts": "The blank only adds HfO₂ to HfO₂, which should shift nothing, yet its vacuum step lies 0.26 ± 0.05 V from that of the stack with no layer, for an unknown cause. So the zero of these shifts is unsure by about that much, and those from the blank were mostly more negative than the measured ones.", "threshold_shift_of_all_cells_V": {"mean": -0.64, "standard_error": 0.074, "cells": 128, "mean_from_the_stack_with_no_layer": -0.375}, "r2SCAN": {"vacuum_step_hafnia_less_silica_eV": -1.59, "slab_gap_eV": 3.846, "highest_filled_state_shares": {"O": 0.95, "Si": 0.01, "Hf": 0.0, "Ge": 0.03, "Sr": 0.01}, "lowest_empty_state_shares": {"O": 0.42, "Si": 0.0, "Hf": 0.55, "Ge": 0.03, "Sr": 0.0}, "threshold_shift_V": -0.201, "largest_force_left_eV_per_angstrom": 0.078, "dopants": {"Ge": {"effective_coordination_number": 3.92, "oxygen_bond_angstrom": 1.753, "share_of_its_oxygens_on_Si": 0.19, "share_of_its_oxygens_on_Hf": 0.62}, "Sr": {"effective_coordination_number": 5.35, "oxygen_bond_angstrom": 2.571, "share_of_its_oxygens_on_Si": 0.32, "share_of_its_oxygens_on_Hf": 0.59}}, "Si_O_Si_bridges": 46, "oxygens_on_one_Si": 5, "O_O_bonds": 0}, "structure_from_the_learned_potentials": {"cell_angstrom": [10.5, 10.5, 29.0], "elements": "O O Si O Si O Si O O O O Si O Si O O Si O O O O O O Si O O O O Si O O O Si Si Si O O Si O O Si O Si O O Si Si O O Si O Si Si O Si Si O O O O O O O O O O O Si O O Si Si Hf O O Hf O Hf Hf O O O O O O Hf O Hf O O O O O Hf Hf O Hf Hf O O Hf Hf O O Hf Hf Hf O O Hf O Hf O O O O O O Hf Hf O O O Hf O Hf O O O O O O O O O O O O Hf O O O Hf Hf Ge O Ge O O Sr O Ge Sr O O O O Sr Sr Ge O O O O", "tags": "11100011000100101010111111001111011110100100110001010000101110011011010122222211221222221121222212211121121121211122221212121121112111112112112111111111111111111111", "positions_angstrom": [[7.063, 2.746, 10.412], [3.677, 5.732, 9.843], [0.567, 6.227, 11.004], [10.055, 2.446, 8.956], [4.059, 4.326, 6.006], [10.076, 6.903, 7.797], [3.629, 6.468, 11.284], [8.218, 1.564, 12.406], [9.13, 8.247, 5.919], [6.52, 6.773, 7.76], [8.006, 0.011, 5.851], [4.313, 9.071, 10.208], [5.602, 4.932, 5.94], [1.937, 6.441, 5.698], [1.239, 7.23, 9.743], [5.473, 0.71, 6.588], [6.488, 5.567, 11.877], [7.048, 4.171, 7.992], [7.466, 6.826, 12.188], [9.766, 10.467, 7.704], [8.926, 0.388, 10.14], [5.52, 8.114, 9.788], [3.147, 9.354, 9.11], [3.192, 0.488, 9.36], [4.808, 3.448, 9.416], [10.049, 7.534, 11.46], [3.003, 5.303, 5.16], [2.064, 6.485, 7.323], [8.978, 0.278, 11.737], [10.472, 5.376, 12.362], [2.093, 3.538, 9.421], [7.052, 4.171, 12.638], [3.913, 1.186, 6.432], [8.474, 7.864, 11.384], [6.382, 3.871, 9.454], [5.626, 1.972, 12.664], [2.126, 6.221, 11.847], [9.46, 9.825, 6.214], [6.568, 5.26, 10.291], [7.665, 1.368, 8.045], [1.809, 9.397, 5.955], [8.056, 7.844, 9.809], [6.841, 5.403, 6.937], [6.835, 9.361, 7.964], [8.305, 9.336, 12.092], [0.508, 3.444, 9.867], [6.793, 7.977, 8.819], [0.389, 10.054, 5.43], [3.007, 0.001, 5.723], [2.467, 1.003, 14.601], [3.948, 2.685, 5.714], [3.465, 4.318, 9.059], [1.074, 7.456, 8.158], [0.328, 6.162, 5.393], [9.141, 1.09, 8.72], [9.542, 6.713, 6.271], [8.474, 4.2, 16.816], [3.537, 4.511, 7.486], [4.597, 0.209, 10.296], [1.421, 1.156, 15.893], [0.057, 4.987, 9.978], [3.166, 1.264, 7.878], [1.465, 8.93, 7.518], [0.454, 2.732, 11.322], [3.704, 8.129, 11.408], [2.218, 7.992, 5.193], [0.068, 0.234, 12.158], [6.974, 2.558, 12.026], [8.254, 5.712, 6.158], [2.085, 0.92, 10.489], [6.946, 0.243, 7.094], [1.202, 1.396, 11.811], [9.852, 8.77, 23.403], [2.849, 2.273, 21.834], [8.098, 4.677, 23.83], [8.101, 0.863, 22.314], [9.847, 2.275, 21.831], [4.6, 0.863, 22.318], [2.653, 2.596, 19.626], [8.097, 1.05, 20.134], [2.849, 7.521, 21.818], [1.1, 9.915, 23.835], [2.92, 1.32, 18.148], [8.104, 9.919, 23.836], [9.851, 4.994, 22.015], [6.351, 8.772, 23.407], [6.349, 10.248, 22.025], [1.102, 6.108, 22.298], [9.477, 4.12, 14.455], [8.238, 3.562, 19.633], [4.597, 9.918, 23.84], [2.467, 9.488, 18.925], [9.856, 7.521, 21.815], [2.851, 3.526, 23.416], [6.35, 3.53, 23.411], [8.098, 2.233, 23.787], [1.232, 0.122, 17.754], [9.849, 3.527, 23.413], [9.852, 10.248, 22.019], [3.803, 1.928, 14.92], [6.392, 7.799, 19.621], [8.041, 10.304, 18.296], [4.602, 2.231, 23.791], [2.996, 7.054, 17.732], [2.875, 7.691, 19.623], [1.1, 0.862, 22.313], [7.876, 5.177, 18.389], [9.523, 6.565, 17.948], [1.1, 7.472, 23.773], [9.87, 2.285, 19.735], [1.101, 4.671, 23.831], [9.783, 7.604, 19.726], [1.6, 4.75, 14.911], [4.49, 3.523, 20.22], [6.35, 4.994, 22.01], [8.103, 7.479, 23.769], [6.346, 2.274, 21.831], [2.852, 4.991, 22.017], [4.55, 10.331, 18.544], [8.101, 6.112, 22.296], [10.349, 9.071, 18.451], [4.602, 4.675, 23.832], [8.122, 6.35, 20.176], [2.85, 8.77, 23.406], [1.103, 1.137, 20.172], [10.001, 7.946, 16.562], [1.096, 2.228, 23.788], [4.559, 6.256, 20.008], [6.467, 5.882, 15.11], [9.862, 1.155, 18.0], [6.352, 7.524, 21.817], [10.299, 6.938, 14.834], [8.509, 9.19, 16.54], [6.389, 1.154, 18.171], [3.414, 7.273, 14.966], [1.104, 6.76, 20.133], [4.604, 7.478, 23.769], [8.133, 8.897, 19.779], [6.364, 2.42, 19.712], [2.85, 10.246, 22.022], [6.079, 4.088, 18.391], [4.635, 8.788, 19.912], [4.601, 6.11, 22.296], [7.558, 4.328, 15.03], [5.47, 1.506, 14.417], [2.782, 10.008, 14.223], [0.199, 5.305, 14.059], [4.688, 1.065, 20.192], [4.055, 9.487, 16.742], [0.38, 3.378, 16.503], [1.904, 1.728, 13.208], [4.562, 4.787, 18.986], [3.965, 4.841, 15.39], [6.495, 6.597, 18.066], [6.206, 2.934, 15.159], [0.859, 3.462, 19.114], [6.14, 0.008, 14.744], [6.15, 8.359, 15.639], [1.632, 8.309, 13.305], [2.98, 8.179, 16.35], [4.89, 5.872, 12.195], [1.307, 8.915, 16.372], [3.245, 4.205, 18.038], [6.304, 9.228, 18.121]]}, "structure_after_r2SCAN": {"cell_angstrom": [10.5, 10.5, 29.0], "elements": "O O Si O Si O Si O O O O Si O Si O O Si O O O O O O Si O O O O Si O O O Si Si Si O O Si O O Si O Si O O Si Si O O Si O Si Si O Si Si O O O O O O O O O O O Si O O Si Si Hf O O Hf O Hf Hf O O O O O O Hf O Hf O O O O O Hf Hf O Hf Hf O O Hf Hf O O Hf Hf Hf O O Hf O Hf O O O O O O Hf Hf O O O Hf O Hf O O O O O O O O O O O O Hf O O O Hf Hf Ge O Ge O O Sr O Ge Sr O O O O Sr Sr Ge O O O O", "tags": "11100011000100101010111111001111011110100100110001010000101110011011010122222211221222221121222212211121121121211122221212121121112111112112112111111111111111111111", "positions_angstrom": [[7.072, 2.716, 10.361], [3.677, 5.717, 9.829], [0.573, 6.19, 10.939], [10.055, 2.446, 8.956], [4.059, 4.326, 6.006], [10.076, 6.903, 7.797], [3.622, 6.445, 11.274], [8.189, 1.529, 12.386], [9.13, 8.247, 5.919], [6.52, 6.773, 7.76], [8.006, 0.011, 5.851], [4.318, 9.057, 10.204], [5.602, 4.932, 5.94], [1.937, 6.441, 5.698], [1.247, 7.247, 9.738], [5.473, 0.71, 6.588], [6.481, 5.548, 11.855], [7.048, 4.171, 7.992], [7.466, 6.804, 12.154], [9.766, 10.467, 7.704], [8.916, 0.367, 10.127], [5.552, 8.121, 9.824], [3.196, 9.322, 9.055], [3.186, 0.454, 9.338], [4.812, 3.426, 9.407], [10.051, 7.483, 11.446], [3.003, 5.303, 5.16], [2.064, 6.485, 7.323], [8.961, 0.25, 11.72], [10.462, 5.262, 12.216], [2.122, 3.491, 9.42], [7.043, 4.128, 12.572], [3.913, 1.186, 6.432], [8.483, 7.831, 11.355], [6.38, 3.859, 9.439], [5.59, 1.95, 12.58], [2.115, 6.184, 11.816], [9.46, 9.825, 6.214], [6.561, 5.246, 10.272], [7.665, 1.368, 8.045], [1.809, 9.397, 5.955], [8.076, 7.827, 9.781], [6.841, 5.403, 6.937], [6.835, 9.361, 7.964], [8.308, 9.298, 12.075], [0.529, 3.433, 9.838], [6.793, 7.977, 8.819], [0.389, 10.054, 5.43], [3.007, 0.001, 5.723], [2.495, 0.872, 14.468], [3.948, 2.685, 5.714], [3.474, 4.298, 9.057], [1.074, 7.456, 8.158], [0.328, 6.162, 5.393], [9.141, 1.09, 8.72], [9.542, 6.713, 6.271], [8.474, 3.958, 16.624], [3.537, 4.511, 7.486], [4.56, 0.2, 10.316], [1.422, 0.927, 15.737], [0.102, 4.985, 9.858], [3.166, 1.264, 7.878], [1.465, 8.93, 7.518], [0.468, 2.718, 11.291], [3.687, 8.104, 11.381], [2.218, 7.992, 5.193], [0.047, 0.219, 12.141], [6.954, 2.515, 11.962], [8.254, 5.712, 6.158], [2.03, 0.85, 10.424], [6.946, 0.243, 7.094], [1.189, 1.36, 11.755], [9.876, 8.494, 23.17], [2.873, 1.996, 21.602], [8.121, 4.4, 23.597], [8.125, 0.586, 22.082], [9.871, 1.998, 21.599], [4.624, 0.586, 22.085], [2.684, 2.343, 19.397], [8.116, 0.781, 19.912], [2.873, 7.244, 21.585], [1.124, 9.638, 23.602], [2.965, 1.059, 17.94], [8.127, 9.642, 23.603], [9.875, 4.717, 21.782], [6.375, 8.495, 23.174], [6.373, 9.971, 21.793], [1.126, 5.832, 22.065], [9.473, 3.966, 14.263], [8.262, 3.296, 19.424], [4.621, 9.642, 23.608], [2.494, 9.205, 18.695], [9.88, 7.244, 21.582], [2.875, 3.25, 23.183], [6.374, 3.253, 23.178], [8.122, 1.956, 23.554], [1.249, -0.112, 17.582], [9.873, 3.25, 23.181], [9.876, 9.971, 21.787], [3.788, 1.816, 14.861], [6.413, 7.545, 19.398], [8.049, 10.06, 18.074], [4.626, 1.954, 23.558], [3.044, 6.791, 17.483], [2.9, 7.411, 19.387], [1.124, 0.585, 22.081], [7.892, 4.915, 18.201], [9.507, 6.334, 17.716], [1.124, 7.196, 23.541], [9.887, 2.022, 19.507], [1.125, 4.394, 23.599], [9.806, 7.341, 19.498], [1.586, 4.552, 14.772], [4.52, 3.256, 20.027], [6.374, 4.718, 21.777], [8.127, 7.202, 23.536], [6.37, 1.997, 21.598], [2.876, 4.714, 21.785], [4.572, 10.062, 18.322], [8.125, 5.835, 22.063], [10.388, 8.812, 18.24], [4.626, 4.399, 23.599], [8.155, 6.087, 19.959], [2.874, 8.493, 23.173], [1.121, 0.858, 19.919], [10.003, 7.744, 16.368], [1.12, 1.951, 23.555], [4.566, 5.984, 19.806], [6.593, 5.859, 14.92], [9.853, 0.896, 17.781], [6.376, 7.247, 21.584], [10.313, 6.761, 14.652], [8.525, 8.988, 16.312], [6.414, 0.898, 17.946], [3.381, 7.094, 14.705], [1.128, 6.492, 19.895], [4.628, 7.201, 23.536], [8.161, 8.631, 19.536], [6.384, 2.146, 19.494], [2.874, 9.969, 21.789], [6.108, 3.806, 18.196], [4.651, 8.515, 19.68], [4.625, 5.833, 22.064], [7.564, 4.245, 14.849], [5.455, 1.481, 14.332], [2.86, 9.92, 13.994], [0.215, 5.141, 13.899], [4.716, 0.794, 19.966], [4.076, 9.247, 16.511], [0.309, 3.113, 16.257], [1.916, 1.684, 13.138], [4.605, 4.52, 18.793], [3.927, 4.687, 15.278], [6.467, 6.29, 17.896], [6.1, 2.964, 15.048], [0.873, 3.187, 18.874], [6.224, 0.032, 14.661], [6.164, 8.294, 15.326], [1.56, 8.271, 13.188], [2.988, 7.948, 16.129], [4.89, 5.854, 12.177], [1.326, 8.7, 16.146], [3.264, 3.957, 17.868], [6.322, 8.959, 17.89]]}, "run_times": ["melt and quench of 2 cells with the learned potential PET-MAD, 64 runs (164 atoms): 3,518 to 6,139 s each on 4 vCPUs (AMD EPYC).", "r²SCAN relaxation, 128 runs (164 atoms): 112 to 991 s each on 16 vCPUs (AMD EPYC, Intel Xeon).", "HSE06 single point, 4 runs (164 atoms): 433 to 729 s each on 16 vCPUs (AMD EPYC, Intel Xeon)."]}